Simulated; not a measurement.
{"formula": "SrGa4Al2", "space_group": "Immm", "property": "relaxed structure and formation energy", "method": {"name": "r²SCAN", "program": "dft", "known_error": "On alloys and other crystals with few anions or none in our tests, it missed measured formation enthalpies by 0.05 eV per atom and volumes by 1.5% on average. Its competing phases and elements may have used any of our builds. Put on one zero, their energies agreed within 0.13 meV per atom in nine of ten, but about one magnetic run in fifty ended in another state."}, "notes": ["A learned potential took the relaxation's first steps, and DFT finished it. No distortion of lower symmetry was looked for, except any that an order of spins or orbitals brings, so the crystal may be unstable against one.", "The hull is built from a list of measured and predicted phases of these elements, in the same method. Most of those were relaxed by a learned potential and then loosely by DFT, which in a few left the potential's cell as it was.", "The states at the Fermi level are averaged over about 0.1 eV.", "A label such as Ga1 counts that element's sites, in the structure's order.", "The formation energy is relative to fcc Sr (ferromagnetic in r²SCAN, unlike the real metal; the moments lower that metal by about 8 meV per Sr atom), α-Ga and fcc Al.", "Our list of phases has no other structure of this formula, so none was compared."], "values": {"formation_energy_eV_per_atom": -0.265, "energy_above_hull_meV_per_atom": 78, "cohesive_energy_eV_per_atom": 3.17, "band_gap_eV": 0.0, "states_at_fermi_level_per_eV_per_atom": 0.29, "unenhanced_sommerfeld_coefficient_mJ_per_K2_per_mol_of_atoms": 0.69, "density_g_per_cm3": 4.81, "volume_Å3_per_atom": 20.75, "magnetic_order": "none", "dimensions_of_bonding": 3, "is_polar": false, "nearest_neighbours_Å": {"Ga–Al": 2.49, "Ga–Ga": 2.53, "Sr–Ga": 3.28}, "neighbours": {"Sr": "12 Ga (8 at 3.28 and 4 at 3.41 Å) and 4 Al at 3.49 Å", "Ga1": "3 Ga (1 at 2.53 and 2 at 2.56 Å), 2 Al at 2.61 Å and 4 Sr at 3.28 Å", "Ga2": "5 Al (1 at 2.49 and 4 at 3.03 Å), 2 Ga at 2.56 Å and 2 Sr at 3.41 Å", "Al": "7 Ga (1 at 2.49, 2 at 2.61 and 4 at 3.03 Å) and 2 Sr at 3.49 Å"}, "shortest_distances_of_other_pairs_Å": {"Al–Al": 3.86}, "lowest_mixture_of_other_formulas": [{"formula": "SrGa4", "space_group": "I4/mmm", "share_of_atoms": 0.714, "formation_energy_eV_per_atom": -0.479, "structure_is_from": "the Materials Project"}, {"formula": "Al", "share_of_atoms": 0.286}], "energy_above_that_mixture_meV_per_atom": 78}, "structure": {"cell": {"a": 4.279, "b": 4.294, "c": 15.809}, "sites": [["Sr", "2a", 0, 0, 0], ["Ga", "4i", 0, 0, 0.42], ["Ga", "4j", 0.5, 0, 0.1683], ["Al", "4j", 0.5, 0, 0.3256]], "relaxed_in": "r²SCAN", "before_relaxation": {"source": "a calculated one from the Alexandria database", "space_group": "Immm", "cell": {"a": 4.277, "b": 4.363, "c": 15.967}, "sites": [["Sr", "2a", 0, 0, 0], ["Ga", "4i", 0, 0, 0.4204], ["Ga", "4j", 0.5, 0, 0.1688], ["Al", "4j", 0.5, 0, 0.326]]}}, "notes_on_the_results": {"notes": ["No moments survive from a start with parallel spins."]}, "run_times": {"relaxation_and_ground_state": ["The learned potential PET-MAD, first guess at the structure, which DFT may not use (7 atoms): 16 s on 4 vCPUs (AMD EPYC).", "r²SCAN single point, 4 runs (7 atoms): from 6 s (243 k-points, light settings) to 13 s (576 k-points) on 4 vCPUs, summing to 41 s.", "r²SCAN relaxation (7 atoms, 243 k-points, 6 steps): 15 s on 4 vCPUs (Intel Xeon).", "r²SCAN single point with band energies (7 atoms, 320 k-points, bands at 296 k-points): 10 s on 16 vCPUs (AMD EPYC).", "Together these used 7.5 vCPU-minutes."]}}